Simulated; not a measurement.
{"formula": "CsTlSeO4", "space_group": "I-4", "property": "relaxed structure and formation energy", "method": {"name": "r²SCAN+rVV10", "program": "our DFT code"}, "notes": ["A learned potential took the relaxation's first steps, and DFT finished it. No distortion of lower symmetry was looked for, except any that an order of spins or orbitals brings, so the crystal may be unstable against one.", "The values with spin–orbit coupling rest on a further run, with no atom moved. All the others leave it out. In our tests on six compounds, our DFT code and VASP differed by 0.01 eV per atom on average in the coupling's effect on the formation energy.", "The hull is built from a list of measured and predicted phases of these elements, in the same method. Most of those were relaxed by a learned potential and then loosely by DFT, which in a few left the potential's cell as it was.", "Without spin–orbit coupling, which lowers free atoms of Tl, Pb, Bi and Po, the cohesive energy is too high.", "The formation energy is relative to bcc Cs, hcp Tl, trigonal Se and O₂ molecules.", "Our list of phases has no other structure of this formula, so none was compared.", "The gap in r²SCAN+rVV10 is typically 20 to 30% too narrow, by our tests.", "With spin–orbit coupling a gap in r²SCAN+rVV10 is usually too narrow, so it needn't be nearer the real one than the gap without."], "values": {"formation_energy_eV_per_atom": -1.17, "energy_above_hull_meV_per_atom": 107, "cohesive_energy_eV_per_atom": 3.63, "band_gap_eV": 4.36, "gap_is_direct": false, "least_direct_gap_eV": 4.44, "density_g_per_cm3": 4.2, "volume_Å3_per_atom": 27.15, "magnetic_order": "none", "formation_energy_with_spin_orbit_eV_per_atom": -1.143, "band_gap_with_spin_orbit_eV": 4.1, "least_direct_gap_with_spin_orbit_eV": 4.18, "dimensions_of_bonding": 3, "is_polar": false, "nearest_neighbours_Å": {"Se–O": 1.65, "Tl–O": 2.67, "Cs–O": 2.99}, "neighbours": {"Cs": "8 O (4 at 2.99 and 4 at 3.90 Å) [4 more O at 4.45 Å]", "Tl": "4 O at 2.67 Å [TlO₄ tetrahedron, angles 102 to 125°]", "Se": "4 O at 1.65 Å [SeO₄ tetrahedron]", "O": "1 Se at 1.65 Å, 1 Tl at 2.67 Å (Se–O–Tl 131°) and 2 Cs at 2.99 and 3.90 Å"}, "shortest_distances_of_other_pairs_Å": {"Cs–Se": 3.96}, "lowest_mixture_of_other_formulas": [{"formula": "Cs2SeO4", "space_group": "Pnma", "share_of_atoms": 0.5, "formation_energy_eV_per_atom": -1.62, "structure_is_from": "the Materials Project"}, {"formula": "Tl2SeO4", "space_group": "P2_12_12_1", "share_of_atoms": 0.5, "formation_energy_eV_per_atom": -0.934, "structure_is_from": "the Materials Project"}], "energy_above_that_mixture_meV_per_atom": 107}, "structure": {"cell": {"a": 6.63, "c": 8.646}, "sites": [["Cs", "2a", 0, 0, 0], ["Tl", "2b", 0, 0, 0.5], ["Se", "2c", 0, 0.5, 0.25], ["O", "8g", 0.1232, 0.3353, 0.3578]], "relaxed_in": "r²SCAN+rVV10", "before_relaxation": {"source": "a calculated one from the Alexandria database", "space_group": "I-4", "cell": {"a": 6.681, "c": 9.179}, "sites": [["Cs", "2a", 0, 0, 0], ["Tl", "2b", 0, 0, 0.5], ["Se", "2c", 0, 0.5, 0.25], ["O", "8g", 0.1248, 0.3344, 0.3541]]}}, "notes_on_the_results": {"notes": ["Through its 4 O, Tl shares corners with 4 Se. Through its 4 O, Se shares corners with 4 Tl. That count leaves out Cs.", "No moments survive from a start with parallel spins.", "The band gap is indirect, from a point near k = (0.18, 0.27, 0.02) to the zone-boundary point k = (0.5, 0, 0.5). The least direct gap lies at the zone-boundary point k = (0.5, 0, 0.5). Here k is in the reciprocal axes of the conventional cell."], "on_the_method": {"known_error": "On compounds with a large volume per atom in our tests, it missed measured formation enthalpies by 0.06 eV per atom and volumes by 1.7% on average. Its competing phases and elements may have used any of our builds. Put on one zero, their energies agreed within 0.13 meV per atom in nine of ten, but about one magnetic run in fifty ended in another state."}}, "run_times": {"relaxation_and_ground_state": ["The learned potential PET-MAD, first guess at the structure, which DFT may not use (7 atoms): 15 s on 4 vCPUs (Intel Xeon).", "Our DFT code, r²SCAN+rVV10 single point, 3 runs (7 atoms): from 9 s (3×3×3 k-mesh) to 15 s (4×4×4 k-mesh, spin-polarised) on 4 vCPUs (Intel Xeon), summing to 36 s.", "Our DFT code, r²SCAN+rVV10 relaxation (7 atoms, 4×4×4 k-mesh, 7 steps): 27 s on 4 vCPUs (Intel Xeon).", "Our DFT code, r²SCAN+rVV10 single point with band energies, 3 runs (7 atoms, 4×4×4 k-mesh): from 11 s (bands at 15 k-points) to 18 s (bands at 77 k-points) on 4 vCPUs (Intel Xeon), summing to 42 s.", "Our DFT code, r²SCAN+rVV10+SOC single point with band energies (7 atoms, 3×3×3 k-mesh, bands at 10 k-points): 20 s on 4 vCPUs (Intel Xeon).", "Our DFT code, r²SCAN+rVV10+SOC single point with band energies (7 atoms, 3×3×3 k-mesh, with a search for the band edges over many further k-points): 7 s on 16 vCPUs (Intel Xeon).", "Together these used 11 vCPU-minutes."]}}